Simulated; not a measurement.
{"material": "amorphous SiO₂/largely crystalline HfO₂ with an oxide layer of 75% Ga and 25% Be", "family": "dipole layers between amorphous silica and largely crystalline hafnia", "design": {"dopant": "Be", "codopant": "Ga", "share": 75}, "added_cations_1e14_per_cm2": {"Be": 1.81, "Ga": 5.44}, "method": "Learned potentials made this structure. NEP89 quenched the two films, and PET-MAD relaxed them, and then, with every mass set to 25 u, melted the middle of the stack at 5000 K, held it at 3200 K for 4.5 ps, cooled it to 1400 K in 9 ps and then to 100 K, and relaxed it. r²SCAN at 500 eV (PAW, Γ point, dipole correction) then relaxed it for up to 12 steps, towards 0.12 eV/Å. Atoms tagged 0 stayed where the potentials put them, and those tagged 2 moved as one body. The undoped stacks' and crystalline oxides' values were calculated beforehand in the DFT code, with the same PAW files. A threshold shift is the vacuum step of a blank, which is the same stack with a layer of HfO₂, less this stack's.", "check_against_measurements": "This method missed its check: for six elements, differences between mean shifts were 0.32 V off, where 0.25 was allowed and predicting no change gives 0.44. That supports a large change's direction, and not its size. The other quantities are unchecked. No measured shift was compared for Be. No measured shift was compared for Ga.", "limits": "There is no silicon channel, gate metal or fixed charge, and the layer was put at the interface by hand. The potentials have no explicit long-range electrostatics. PET-MAD's energies favour large dipoles more than r²SCAN's do, so it probably exaggerates differences between layers. The slab's free faces can set its gap. The melt's height is fixed by an assumed volume for each oxide, which the added thickness mostly repeats.", "note": "This is one small glass. Its step scatters from glass to glass by 0.6 to 1.2 V, depending on the layer, so only the mean of many is a prediction. A state's shares are as the DFT code divides it among the atoms, and another division would give other shares.", "zero_of_the_shifts": "The blank only adds HfO₂ to HfO₂, which should shift nothing, yet its vacuum step lies 0.26 ± 0.05 V from that of the stack with no layer, for an unknown cause. So the zero of these shifts is unsure by about that much, and those from the blank were mostly more negative than the measured ones.", "threshold_shift_of_all_cells_V": {"mean": 0.163, "standard_error": 0.08, "cells": 128, "mean_from_the_stack_with_no_layer": 0.428}, "r2SCAN": {"vacuum_step_hafnia_less_silica_eV": -2.166, "slab_gap_eV": 4.1, "highest_filled_state_shares": {"O": 0.95, "Si": 0.01, "Hf": 0.02, "Ga": 0.02, "Be": 0.0}, "lowest_empty_state_shares": {"O": 0.41, "Si": 0.0, "Hf": 0.58, "Ga": 0.01, "Be": 0.0}, "threshold_shift_V": 0.167, "largest_force_left_eV_per_angstrom": 0.381, "dopants": {"Be": {"effective_coordination_number": 2.88, "oxygen_bond_angstrom": 1.544, "share_of_its_oxygens_on_Si": 0.33, "share_of_its_oxygens_on_Hf": 0.67}, "Ga": {"effective_coordination_number": 4.24, "oxygen_bond_angstrom": 1.864, "share_of_its_oxygens_on_Si": 0.28, "share_of_its_oxygens_on_Hf": 0.61}}, "Si_O_Si_bridges": 44, "oxygens_on_one_Si": 8, "O_O_bonds": 0}, "HSE06_on_that_structure": {"vacuum_step_hafnia_less_silica_eV": -2.284, "slab_gap_eV": 5.197}, "structure_from_the_learned_potentials": {"cell_angstrom": [10.5, 10.5, 28.0], "elements": "O O O O Si O O Si O O O Si O O Si O O Si O O O O O O O O O O Si O Si O Si O O Si O Si O O O O Si O Si O O Si O O Si Si Si O O Si O O O O O Si Si O Si Si O Si Si Si O O O O O O O O O O O Hf Hf O Hf Hf O O O O O O O O O O O O O Hf O Hf O Hf O O O Hf O O O O Hf O O O O O Hf O Hf O Hf Hf Hf Hf Hf Hf Hf Hf O O O Hf Hf O O Hf O O O Hf O Hf O O O Ga O O Ga Ga Ga O O O O O Be O Ga Be Ga", "tags": "1011110101001111001100110100100110001000100101010101011100000001010010011121111122212121112221212222221212111222111122121121111121221222222211121111111111111111111", "positions_angstrom": [[1.263, 2.107, 9.624], [8.316, 8.392, 5.372], [5.343, 3.86, 11.57], [2.04, 0.825, 11.811], [1.559, 2.273, 11.213], [7.725, 2.764, 11.725], [6.318, 6.711, 5.194], [4.194, 3.6, 10.485], [1.421, 1.264, 5.448], [6.569, 0.824, 10.123], [6.534, 1.057, 5.873], [5.37, 5.598, 5.885], [4.295, 9.936, 10.176], [4.124, 4.89, 9.456], [10.108, 8.129, 13.138], [7.499, 3.641, 19.039], [9.181, 1.003, 5.514], [1.27, 0.757, 8.745], [8.918, 8.868, 13.995], [8.328, 0.351, 12.118], [0.269, 9.429, 5.648], [5.67, 9.144, 5.68], [9.667, 7.823, 11.63], [3.529, 7.489, 9.11], [2.613, 5.385, 7.489], [7.219, 7.001, 11.941], [7.86, 4.992, 8.05], [8.038, 2.604, 7.23], [5.753, 7.311, 12.679], [3.978, 0.631, 5.648], [2.709, 4.539, 6.104], [8.931, 6.211, 9.892], [3.81, 8.404, 10.438], [3.137, 3.019, 6.402], [5.168, 0.045, 7.946], [8.206, 8.943, 8.273], [1.005, 10.052, 9.838], [0.126, 0.5, 6.031], [1.202, 4.577, 5.512], [2.591, 0.856, 7.818], [2.752, 3.372, 11.295], [9.595, 8.329, 7.694], [6.825, 8.054, 5.955], [4.837, 7.64, 11.403], [2.78, 1.459, 6.317], [4.425, 2.158, 9.651], [8.992, 4.563, 5.71], [8.373, 7.398, 10.817], [10.44, 6.802, 5.72], [5.802, 1.134, 12.634], [10.389, 5.257, 6.193], [1.467, 9.841, 11.438], [3.793, 6.082, 8.329], [0.614, 9.4, 12.779], [9.391, 3.679, 9.865], [7.059, 1.195, 11.614], [3.939, 5.173, 5.217], [8.042, 10.459, 7.707], [7.034, 8.044, 7.584], [0.086, 0.824, 7.644], [4.993, 6.322, 7.286], [9.786, 8.22, 6.079], [7.77, 4.099, 6.7], [7.994, 8.673, 9.854], [9.235, 4.966, 8.919], [5.076, 0.668, 9.451], [6.305, 4.276, 6.042], [5.329, 0.082, 6.323], [9.267, 3.45, 11.458], [7.97, 1.132, 6.595], [10.423, 5.112, 7.827], [2.478, 8.59, 11.324], [10.237, 8.866, 17.135], [10.252, 3.636, 19.169], [5.98, 7.162, 22.752], [10.126, 7.189, 19.16], [4.947, 3.749, 19.123], [7.984, 1.943, 17.262], [4.933, 9.088, 17.054], [7.954, 5.313, 17.314], [8.743, 1.91, 20.99], [2.023, 8.907, 22.378], [4.609, 0.158, 21.279], [0.018, 2.043, 17.129], [9.856, 3.66, 21.279], [6.377, 5.351, 18.635], [6.021, 5.405, 20.796], [10.424, 5.508, 17.218], [7.732, 8.86, 16.916], [5.463, 5.032, 16.801], [8.422, 7.156, 22.804], [3.17, 0.158, 22.803], [3.494, 5.409, 20.991], [2.675, 2.017, 16.874], [0.729, 7.16, 22.75], [4.912, 0.161, 19.145], [5.98, 3.658, 22.754], [0.772, 8.906, 20.793], [3.17, 3.658, 22.806], [2.022, 5.408, 22.378], [8.421, 0.157, 22.803], [7.275, 8.907, 22.38], [2.19, 7.399, 18.806], [2.023, 1.906, 22.379], [4.028, 0.504, 15.044], [0.771, 5.409, 20.792], [7.401, 7.195, 18.804], [0.918, 8.92, 18.732], [4.861, 7.06, 19.047], [3.493, 1.909, 20.99], [8.745, 8.907, 20.989], [8.742, 5.409, 20.988], [8.862, 5.311, 14.241], [7.451, 0.023, 18.769], [2.243, 3.603, 18.818], [7.911, 6.777, 15.311], [8.421, 3.66, 22.806], [6.021, 1.9, 20.796], [3.977, 0.31, 17.296], [0.77, 1.899, 20.794], [3.857, 3.73, 17.386], [7.072, 10.477, 14.982], [7.273, 1.906, 22.38], [6.199, 8.872, 18.586], [8.949, 0.135, 17.306], [1.213, 5.455, 18.688], [1.235, 1.89, 18.661], [9.045, 3.676, 17.56], [4.608, 3.659, 21.283], [6.497, 1.878, 18.74], [3.17, 7.158, 22.804], [6.021, 8.906, 20.796], [2.219, 10.497, 18.384], [9.859, 0.159, 21.277], [7.273, 5.408, 22.381], [3.493, 8.908, 20.989], [0.73, 3.66, 22.748], [4.608, 7.16, 21.28], [5.981, 0.159, 22.752], [0.729, 0.158, 22.75], [10.161, 0.215, 19.054], [8.929, 7.1, 17.427], [2.985, 5.571, 17.548], [9.859, 7.159, 21.277], [4.078, 3.657, 15.214], [5.144, 6.244, 13.698], [9.475, 3.772, 15.355], [5.488, 0.028, 14.042], [5.183, 1.935, 17.256], [0.085, 2.606, 11.878], [0.095, 2.283, 15.24], [5.471, 4.885, 14.894], [7.346, 8.516, 15.049], [10.336, 6.747, 13.927], [6.95, 4.304, 13.892], [9.616, 0.73, 15.243], [5.949, 8.661, 13.659], [9.16, 4.746, 12.367], [6.547, 3.777, 12.458], [1.516, 2.353, 14.197], [3.109, 2.131, 14.923], [3.526, 6.81, 18.303], [8.604, 0.183, 13.876]]}, "structure_after_r2SCAN": {"cell_angstrom": [10.5, 10.5, 28.0], "elements": "O O O O Si O O Si O O O Si O O Si O O Si O O O O O O O O O O Si O Si O Si O O Si O Si O O O O Si O Si O O Si O O Si Si Si O O Si O O O O O Si Si O Si Si O Si Si Si O O O O O O O O O O O Hf Hf O Hf Hf O O O O O O O O O O O O O Hf O Hf O Hf O O O Hf O O O O Hf O O O O O Hf O Hf O Hf Hf Hf Hf Hf Hf Hf Hf O O O Hf Hf O O Hf O O O Hf O Hf O O O Ga O O Ga Ga Ga O O O O O Be O Ga Be Ga", "tags": "1011110101001111001100110100100110001000100101010101011100000001010010011121111122212121112221212222221212111222111122121121111121221222222211121111111111111111111", "positions_angstrom": [[1.271, 2.075, 9.673], [8.316, 8.392, 5.372], [5.48, 3.923, 11.436], [2.2, 0.815, 11.755], [1.708, 2.28, 11.232], [7.937, 2.96, 11.584], [6.318, 6.711, 5.194], [4.289, 3.649, 10.417], [1.421, 1.264, 5.448], [6.72, 1.005, 9.876], [6.534, 1.057, 5.873], [5.37, 5.598, 5.885], [4.41, 10.049, 10.177], [4.163, 4.95, 9.444], [10.219, 8.241, 13.11], [8.583, 3.981, 18.388], [9.181, 1.003, 5.514], [1.27, 0.757, 8.745], [8.913, 9.024, 13.65], [8.557, 0.534, 11.786], [0.269, 9.429, 5.648], [5.67, 9.144, 5.68], [9.908, 7.656, 11.644], [3.529, 7.55, 9.016], [2.613, 5.385, 7.489], [7.402, 7.047, 11.847], [7.86, 4.992, 8.05], [8.038, 2.604, 7.23], [5.918, 7.474, 12.415], [3.978, 0.631, 5.648], [2.709, 4.539, 6.104], [9.002, 6.25, 9.826], [3.949, 8.479, 10.294], [3.137, 3.019, 6.402], [5.168, 0.045, 7.946], [8.206, 8.943, 8.273], [1.094, 10.015, 9.813], [0.126, 0.5, 6.031], [1.202, 4.577, 5.512], [2.591, 0.856, 7.818], [2.862, 3.408, 11.208], [9.595, 8.329, 7.694], [6.825, 8.054, 5.955], [5.126, 7.725, 11.049], [2.78, 1.459, 6.317], [4.49, 2.232, 9.554], [8.992, 4.563, 5.71], [8.569, 7.432, 10.786], [10.44, 6.802, 5.72], [6.024, 1.4, 12.309], [10.389, 5.257, 6.193], [1.639, 9.836, 11.375], [3.793, 6.082, 8.329], [0.771, 9.424, 12.709], [9.6, 3.725, 9.856], [7.299, 1.408, 11.32], [3.939, 5.173, 5.217], [8.042, 10.459, 7.707], [7.034, 8.044, 7.584], [0.086, 0.824, 7.644], [4.993, 6.322, 7.286], [9.786, 8.22, 6.079], [7.77, 4.099, 6.7], [8.156, 8.731, 9.877], [9.235, 4.966, 8.919], [5.163, 0.762, 9.393], [6.305, 4.276, 6.042], [5.329, 0.082, 6.323], [9.505, 3.594, 11.454], [7.97, 1.132, 6.595], [10.423, 5.112, 7.827], [2.685, 8.617, 11.292], [11.304, 9.128, 16.575], [11.308, 3.805, 18.584], [7.134, 7.392, 22.198], [11.24, 7.42, 18.573], [6.076, 3.918, 18.64], [8.958, 2.166, 16.765], [6.085, 9.272, 16.424], [8.987, 5.63, 16.435], [9.896, 2.141, 20.436], [3.176, 9.138, 21.824], [5.763, 0.389, 20.725], [0.939, 2.201, 16.482], [11.01, 3.891, 20.725], [7.448, 5.63, 18.04], [7.175, 5.635, 20.242], [11.473, 5.678, 16.704], [8.763, 9.068, 16.379], [6.394, 5.17, 16.407], [9.576, 7.387, 22.25], [4.324, 0.388, 22.249], [4.648, 5.639, 20.437], [3.597, 2.232, 16.516], [1.883, 7.39, 22.196], [6.014, 0.325, 18.58], [7.134, 3.888, 22.2], [1.926, 9.137, 20.239], [4.324, 3.888, 22.252], [3.176, 5.638, 21.824], [9.575, 0.388, 22.249], [8.428, 9.137, 21.826], [3.299, 7.689, 18.237], [3.177, 2.136, 21.825], [4.47, 0.702, 14.688], [1.925, 5.639, 20.238], [8.56, 7.386, 18.219], [2.008, 9.178, 18.181], [5.971, 7.305, 18.492], [4.647, 2.14, 20.436], [9.898, 9.138, 20.435], [9.896, 5.639, 20.434], [8.942, 5.473, 14.14], [8.526, 0.262, 18.26], [3.27, 3.855, 18.38], [7.502, 6.904, 14.691], [9.575, 3.89, 22.252], [7.174, 2.13, 20.242], [4.977, 0.497, 16.768], [1.924, 2.13, 20.24], [4.832, 3.908, 16.994], [7.323, 10.723, 14.624], [8.427, 2.137, 21.826], [7.342, 9.096, 18.058], [9.965, 0.371, 16.784], [2.297, 5.704, 18.15], [2.185, 2.148, 18.068], [10.067, 3.924, 16.957], [5.762, 3.89, 20.729], [7.512, 2.15, 18.17], [4.324, 7.388, 22.25], [7.175, 9.136, 20.242], [3.294, 10.702, 17.891], [11.013, 0.389, 20.723], [8.427, 5.638, 21.827], [4.647, 9.138, 20.435], [1.884, 3.89, 22.194], [5.762, 7.39, 20.726], [7.134, 0.39, 22.198], [1.883, 0.389, 22.196], [11.25, 0.458, 18.516], [10.117, 7.37, 16.821], [4.036, 5.812, 17.062], [11.013, 7.389, 20.723], [4.708, 3.944, 14.896], [5.161, 6.428, 13.34], [10.046, 3.883, 14.85], [5.794, 0.169, 13.572], [6.126, 2.138, 16.738], [0.24, 2.643, 11.968], [0.627, 2.432, 14.517], [5.944, 5.393, 14.565], [7.407, 8.743, 14.882], [10.372, 7.081, 14.27], [7.23, 4.439, 13.604], [10.16, 0.868, 14.682], [6.051, 8.871, 13.299], [9.522, 4.929, 12.306], [6.708, 3.857, 12.267], [2.197, 2.612, 13.742], [3.731, 2.442, 14.584], [4.615, 7.054, 17.771], [8.843, 0.351, 13.552]]}, "run_times": ["melt and quench of 2 cells with the learned potential PET-MAD, 64 runs (163 atoms): 2,956 to 6,486 s each on 4 vCPUs (AMD EPYC).", "r²SCAN relaxation, 128 runs (163 atoms): 114 to 1,093 s each on 16 vCPUs (AMD EPYC, Intel Xeon).", "HSE06 single point, 4 runs (163 atoms): 380 to 1,127 s each on 16 vCPUs (AMD EPYC, Intel Xeon)."]}